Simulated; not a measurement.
{"formula": "Cs2KV3F12", "space_group": "P-1", "property": "refractive index and optical absorption", "method": {"name": "r²SCAN+U by independent particles, moved to HSE06's gap, without excitons, local fields, phonons or spin–orbit coupling", "program": "dft", "known_error": "We have no test on magnets, and in our tests on 54 other crystals with direct gaps over 1.2 eV, it missed the refractive index measured below the gap by 3% on average."}, "notes": ["In a magnet one shift for all transitions is crude, and those within an ion's own shell, which colour many such crystals, are missing.", "The onsets share the error of HSE06's gap. In our tests on 44 magnetic insulators of 3d metals, HSE06 missed the measured gap, mostly an edge of absorption, by 0.7 eV on average, and was usually too wide.", "Coordinates of k are in the reciprocal axes of the conventional cell.", "The remaining notes are on the crystal's structure and ground state.", "In our tests on five chlorides and bromides, the gap in r²SCAN with a U was up to 1.5 eV too narrow. We have tested no fluoride, whose gap may be several eV too narrow.", "r²SCAN+U can choose the wrong magnetic order, or give one to a crystal that really has none.", "With a U, an order of the d orbitals can distort a crystal far more than it really does."], "caution": "Some of these results are doubtful; see the notes after them.", "values": {"refractive_index_at_long_wavelengths": 1.51, "electronic_permittivity": 2.29, "refractive_index_at_589_nm": 1.53, "refractive_index_at_589_nm_by_polarisation": {"at 17° from b": 1.51, "at 13° from c": 1.52, "nearly perpendicular to the bc plane": 1.55}, "birefringence_at_long_wavelengths": 0.043, "birefringence_at_589_nm": 0.039, "abbe_number": 33, "onset_of_direct_absorption_at_1_per_μm_eV": 3.34, "onset_above_band_gap_eV": 0.0, "onset_of_direct_absorption_at_10_per_μm_eV": 3.49, "direct_absorption_at_589_nm_per_μm": 0, "efficiency_of_an_ideal_solar_cell_0.5_μm_thick_by_direct_absorption_percent": 1.5}, "structure": {"cell": {"a": 7.386, "b": 7.485, "c": 7.496, "alpha": 60.13, "beta": 62.26, "gamma": 62.14}, "sites": [["Cs", "2i", 0.1517, 0.6259, 0.633], ["K", "1a", 0, 0, 0], ["V", "1d", 0.5, 0, 0], ["V", "1e", 0.5, 0.5, 0], ["V", "1f", 0.5, 0, 0.5], ["F", "2i", 0.2019, 0.0494, 0.5872], ["F", "2i", 0.2026, 0.5861, 0.0466], ["F", "2i", 0.205, 0.1273, 0.1081], ["F", "2i", 0.4433, 0.7303, 0.1018], ["F", "2i", 0.4528, 0.1013, 0.7163], ["F", "2i", 0.4623, 0.3101, 0.2999]], "relaxed_in": "r²SCAN+U (U = 1 eV on V)", "starting_structure": "a calculated one from the Alexandria database"}, "ground_state": {"method": "r²SCAN+U", "program": "dft", "energy_above_hull_meV_per_atom": 0, "magnetic_order": "ferromagnetic", "kind_of_order_is_decided_in_this_method": false}, "notes_on_the_results": {"notes": ["Every transition is moved up by 1.61 eV, which makes the least direct gap 3.34 eV, as in HSE06. That is also its band gap, to within 0.02 eV.", "The transition across r²SCAN+U's least direct gap, at the zone-boundary point k = (0.5, 0.5, 0.5), is weak: its Kane energy 2|p|²/m is 0.04 eV, as a mean over polarisations. No transition at that point up to 3.0 eV higher has a mean Kane energy of 1 eV.", "Some polarisation reaches 1 per μm at 3.34 eV, but from 4.11 to 4.96 eV none does, and only at 6.89 eV do they all. The first polarisation lies along c and the last at 44° from a, 76° apart. In between, the strongest absorption falls back to 0.00 per μm, at 4.39 eV.", "Up to 10 eV, the mean ε₂, smoothed by 0.1 eV, has peaks of 0.53 at 3.5 eV, 0.17 at 5.6 eV, 1.1 at 7.2 eV and 1.1 at 8.5 eV.", "A weaker band lies below the main absorption, and the onset at 1 per μm may be either's.", "The remaining notes are on the crystal's structure and ground state.", "The crystal's relaxation began in space group R-3m with 18 atoms in the primitive cell, and didn't keep that symmetry.", "The magnetic order is undecided, since an order that lay near or below parallel spins in rougher runs has no final run on this structure."]}, "run_times": {"this_property": ["HSE06 single point with band energies (18 atoms, 3×3×3 k-mesh, bands at 8 k-points, spin-polarised): 2.4 min on 16 vCPUs (Intel Xeon).", "r²SCAN+U single point with independent-particle optics (18 atoms, 5×5×5 k-mesh, 155 bands, k·p interpolation between the k-points, spin-polarised): 1.9 min on 16 vCPUs (Intel Xeon).", "r²SCAN+U single point with independent-particle optics (18 atoms, 5×5×5 k-mesh, 1 k-point for the optics, 43 empty bands, spin-polarised): 3.1 min on 16 vCPUs (Intel Xeon).", "Together these used 2.0 vCPU-hours."]}}